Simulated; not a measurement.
{"formula": "TiRh4", "space_group": "I4/m", "property": "band gap", "method": {"name": "HSE06, without phonons or spin–orbit coupling", "program": "dft", "known_error": "In our tests HSE06 closed several narrow gaps, of up to 0.3 eV, and an optical one of 0.75 eV. A zero can also be false where the real crystal has a lower symmetry."}, "values": {"band_gap_eV": 0.0}, "structure": {"cell": {"a": 6.005, "c": 3.877}, "sites": [["Ti", "2a", 0, 0, 0], ["Rh", "8h", 0.1967, 0.3966, 0]], "relaxed_in": "r²SCAN", "starting_structure": "a calculated one from the Alexandria database"}, "ground_state": {"method": "r²SCAN", "program": "dft", "energy_above_hull_meV_per_atom": 74, "band_gap_eV": 0.0, "magnetic_order": "none"}, "run_times": {"this_property": ["HSE06 single point with band energies (5 atoms, 7×7×7 k-mesh, bands at 12 k-points): 10 s on 16 vCPUs (AMD EPYC)."]}}